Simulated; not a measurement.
{"formula": "InGeS3", "space_group": "C2/m", "property": "surface energy and band edges", "of": {"face": "(2 0 -1)", "termination": "S, with InS at 0.78 Å beneath it as cut"}, "method": {"name": "r²SCAN+rVV10 on a slab, with HSE06 for the band edges that are marked so", "program": "dft", "known_error": "In our tests on ten faces, ionisation energies were on average 0.4 eV off in HSE06 and 0.8 in r²SCAN, and up to 1.1 and 1.7 too low (MgO), and seven faces' affinities 0.3 and 0.4 eV off on average, and up to 0.9 and 1.2; the surface energy is untested."}, "notes": ["Layers, chains or molecules can stay where the learned potential left them, with forces under the limit, so the outer atoms' moves are unsure.", "The cut breaks 4.7 In–S (2.68 Å) bonds per nm², for the two new faces together.", "The slab is bare and stoichiometric. A learned potential (PET-OMat) chose its cut and starting positions, from which r²SCAN+rVV10 relaxed it, with its middle held. A reconstruction may have been missed."], "caution": "The crystal's structure or ground state is in some doubt; see the notes after the results.", "structure": {"cell": {"a": 12.357, "b": 3.628, "c": 10.1, "beta": 90.83}, "sites": [["In", "4i", 0.0955, 0, 0.4294], ["Ge", "4i", 0.3999, 0, 0.201], ["S", "4i", 0.1456, 0, 0.9227], ["S", "4i", 0.3097, 0, 0.3903], ["S", "4i", 0.4227, 0, 0.7581]], "relaxed_in": "r²SCAN+rVV10", "starting_structure": "a calculated one from the Alexandria database", "slab": {"atoms": 40, "thickness_A": 21.2, "surface_cell": {"a": 3.63, "b": 11.9, "gamma": 81.2}}}, "values": {"surface_energy_J_per_m2": 0.2, "ionisation_energy_eV": 5.74, "electron_affinity_eV": 4.83, "ionisation_energy_hse06_eV": 5.97, "electron_affinity_hse06_eV": 4.56, "gap_at_face_eV": 0.92, "tensile_surface_stress_averaged_over_directions_N_per_m": 0.0, "outer_atoms_move_out_from_slab_middle_A": {"S": -0.12}}, "ground_state": {"method": "r²SCAN+rVV10", "program": "dft", "energy_above_hull_meV_per_atom": 87, "magnetic_order": "none"}, "notes_on_the_results": {"notes": ["The remaining notes are on the crystal's structure and ground state.", "The crystal lies 87 meV per atom above another structure of this formula, one from our own calculations in space group R-3.", "At its size, the gap in r²SCAN+rVV10 is typically 20 to 40% too narrow, by our tests, and can be under half the real one."]}, "run_times": {"this_property": ["The learned potential PET-OMat, first guess at the structure, which DFT may not use (10 atoms): 10 s on 4 vCPUs (AMD EPYC).", "The learned potential PET-OMat, screening and relaxations of candidate slabs, 3 runs (at most 128 atoms): from 45 s (1 face) to 5.4 min (15 faces) on 16 vCPUs (AMD EPYC), summing to 7.7 min.", "r²SCAN+rVV10 relaxation in a fixed cell, 5 runs (10 k-points, cell with vacuum): from 18 s (30 atoms, 7 steps) to 36 s (40 atoms, 8 steps) on 16 vCPUs, summing to 2.6 min.", "r²SCAN+rVV10 single point, 6 runs (cell with vacuum): from 11 s (30 atoms, 8 k-points) to 26 s (30 atoms, 12 k-points) on 16 vCPUs, summing to 1.8 min.", "r²SCAN+rVV10 single point, 4 runs: from 9 s (10 atoms, 60 k-points) to 22 s (30 atoms, 8 k-points, cell with vacuum) on 4 vCPUs (AMD EPYC), summing to 56 s.", "r²SCAN+rVV10 single point with band energies, 2 runs (40 atoms, 12 k-points, cell with vacuum): 36 s (bands at 21 k-points) and 37 s (bands at 24 k-points) on 16 vCPUs.", "r²SCAN+rVV10 single point with band energies, 2 runs (10 atoms, bands at 1 k-point): 6 s (40 k-points) and 8 s (96 k-points) on 4 vCPUs (AMD EPYC).", "HSE06 single point with band energies (10 atoms, 96 k-points, bands at 5 k-points): 30 s on 16 vCPUs (AMD EPYC).", "HSE06 single point, 2 runs (30 atoms, 8 k-points, cell with vacuum): 51 to 77 s each on 16 vCPUs.", "Together these used 4.3 vCPU-hours.", "These runs were for 3 cuts of its faces together."]}}